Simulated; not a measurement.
{"formula": "Mg14ZnMnO16", "space_group": "Pmmm", "property": "magnetic ordering temperature, exchange couplings and magnons", "method": {"name": "r²SCAN linear response, with a classical Monte Carlo", "program": "The DFT code and UppASD 6.0.2"}, "notes": ["The spins are turned slightly, with all the electrons free to relax, and the energy is mapped on E = −Σ J e·e over pairs of unit vectors, so a positive J favours parallel spins.", "The magnons are from linear spin-wave theory without anisotropy.", "The response leaves out the U with which the crystal was relaxed.", "The Curie–Weiss temperature is much rougher than an ordering temperature, and can have the wrong sign where couplings compete.", "A coupling's neighbours are the number of such pairs that an atom of its first site has, on average.", "With the same couplings, quantum spins S would have mean-field and Curie–Weiss temperatures (S + 1)/S times as large as these classical ones.", "The remaining notes are on the crystal's structure and ground state.", "In our tests on oxides of divalent Mn or Ni, the gap in r²SCAN with a U was mostly too narrow, by up to 1.8 eV.", "r²SCAN+U can choose the wrong magnetic order, or give one to a crystal that really has none."], "caution": "Some of these results are doubtful; see the notes after them.", "structure": {"cell": {"a": 4.229, "b": 8.45, "c": 8.464}, "sites": [["Mg", "1a", 0, 0, 0], ["Mg", "1e", 0, 0.5, 0], ["Mg", "2o", 0.5, 0.2497, 0], ["Mg", "2p", 0.5, 0.2475, 0.5], ["Mg", "2s", 0.5, 0, 0.2498], ["Mg", "2t", 0.5, 0.5, 0.2479], ["Mg", "4u", 0, 0.2487, 0.2488], ["Zn", "1c", 0, 0, 0.5], ["Mn", "1g", 0, 0.5, 0.5], ["O", "1b", 0.5, 0, 0], ["O", "1d", 0.5, 0, 0.5], ["O", "1f", 0.5, 0.5, 0], ["O", "1h", 0.5, 0.5, 0.5], ["O", "2m", 0, 0.2494, 0], ["O", "2n", 0, 0.2448, 0.5], ["O", "2q", 0, 0, 0.245], ["O", "2r", 0, 0.5, 0.2426], ["O", "4v", 0.5, 0.25, 0.2508]], "relaxed_in": "r²SCAN+U (U = 1.7 eV on Mn)", "starting_structure": "a calculated one from the Materials Project"}, "values": {"neel_temperature_K": null, "mean_field_temperature_K": 151, "curie_weiss_temperature_K": -148, "model_keeps_the_order": true, "magnon_bandwidth_meV": 16, "fastest_magnon_speed_km_per_s": 10, "slowest_magnon_speed_km_per_s": 0.36, "mean_spins_with_what_they_induce_μB": {"Mn": 4.97}, "chief_couplings": [{"pair": "Mn–Mn", "distance_Å": 4.23, "neighbours": 2, "spins": "opposed", "J_meV": -19.2}, {"pair": "Mn–Mn", "distance_Å": 8.46, "neighbours": 2, "spins": "parallel", "J_meV": 0.18}, {"pair": "Mn–Mn", "distance_Å": 8.46, "neighbours": 2, "spins": "parallel", "J_meV": 0.06}, {"pair": "Mn–Mn", "distance_Å": 8.46, "neighbours": 2, "spins": "parallel", "J_meV": 0.0}, {"pair": "Mn–Mn", "distance_Å": 9.46, "neighbours": 8, "spins": "opposed", "J_meV": -0.02}]}, "ground_state": {"method": "r²SCAN+U", "program": "dft", "energy_above_hull_meV_per_atom": 13, "magnetic_order": "antiferromagnetic"}, "notes_on_the_results": {"notes": ["In this calculation it is an insulator.", "All of one atom's couplings add up to: Mn +39.0 meV. In such a sum each counts as positive where it favours this order. The model fades them out between 7 and 14 Å, and each sum is of the faded ones, though the chief couplings are given whole. In the model, parallel spins lie 39 meV per spin above this order, with the structure held.", "In the model this order is stable against every small turn, so no spiral, canting or other order lies lower.", "In a classical Monte Carlo (UppASD) it orders at 13 K, against 151 K in mean field. Its couplings of over a twentieth of the strongest join the spins only into chains. The Monte Carlo's figure then rests on what little holds the order together, and on the shape of the sample that was simulated, so it isn't given as a value. Whether and where the real crystal orders would also depend on quantum fluctuations and on the anisotropy, which is left out.", "The response is on a k-mesh of 36 points, with a smearing of 0.05 eV.", "For Cr, Mn, Fe and Ni, r²SCAN's couplings are usually too strong (judging by Alaei et al., arXiv:2504.15764). Classical spins order too low, which partly hides that in the temperature."]}, "run_times": {"this_property": ["r²SCAN single point (64 atoms, 36 k-points, spin-polarised, light settings): 18 s on 16 vCPUs (AMD EPYC).", "r²SCAN single point with exchange couplings (64 atoms, 36 k-points, spin-polarised): 7.7 min on 16 vCPUs (Intel Xeon).", "UppASD, classical Heisenberg Monte Carlo temperature scan with the model's ground state and spin waves (2 spins and 38 couplings per cell, supercells of some thousands of spins): 4.0 min on 2 vCPUs (AMD EPYC).", "Together these used 2.3 vCPU-hours."]}}